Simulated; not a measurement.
{"formula": "K2TlMnI6", "space_group": "P1", "property": "magnetic ground state among collinear orders", "method": {"name": "r²SCAN+U+rVV10 (U = 1.7 eV on Mn)", "program": "dft", "known_error": "On oxides and halides with a U in our tests, it told rightly whether a magnet has a net moment or is an antiferromagnet in 158 of 184, missed measured ordered moments by 0.3 μB on average, and gave an order to 10 of 11 that really have none. Its competing phases and elements may have used any of our builds. Put on one zero, their energies agreed within 0.13 meV per atom in nine of ten, but about one magnetic run in fifty ended in another state."}, "notes": ["The moments are spins alone, and a site's is that within a sphere whose radius is about 0.4 of its atom's shortest bond.", "A label such as Tl1 counts that element's sites, in the structure's order.", "The values with spin–orbit coupling rest on a further run, with no atom moved and the spins started along c. All the others leave it out.", "Moments that are too large can reverse the polarisation's sign, as they do in iron."], "caution": "Some of these results are doubtful; see the notes after them.", "structure": {"cell": {"a": 8.363, "b": 8.368, "c": 13.925, "alpha": 89.23, "beta": 72.64, "gamma": 60.27}, "sites": [["K", "1a", 0, 0, 0], ["K", "1a", 0.0136, 0.4361, 0.5608], ["K", "1a", 0.4191, 0.6206, 0.2801], ["K", "1a", 0.5094, 0.2896, 0.761], ["Tl", "1a", 0.6912, 0.6067, 0.9065], ["Tl", "1a", 0.7299, 0.0243, 0.3797], ["Mn", "1a", 0.2109, 0.3084, 0.1421], ["Mn", "1a", 0.2132, 0.8198, 0.6378], ["I", "1a", 0.0009, 0.5724, 0.3213], ["I", "1a", 0.0431, 0.6772, 0.7991], ["I", "1a", 0.0827, 0.0644, 0.2411], ["I", "1a", 0.3423, 0.5466, 0.0295], ["I", "1a", 0.3685, 0.9585, 0.4728], ["I", "1a", 0.4128, 0.0515, 0.9595], ["I", "1a", 0.4498, 0.4406, 0.5105], ["I", "1a", 0.5256, 0.709, 0.7153], ["I", "1a", 0.5611, 0.1316, 0.1967], ["I", "1a", 0.8586, 0.4954, 0.0854], ["I", "1a", 0.8924, 0.9195, 0.5672], ["I", "1a", 0.9838, 0.1887, 0.7711]], "relaxed_in": "r²SCAN+U+rVV10 (U = 1.7 eV on Mn)", "starting_structure": "a calculated one from the Alexandria database"}, "values": {"magnetic_order": "ferromagnetic", "kind_of_order_is_decided_in_this_method": true, "net_moment_μB_per_formula_unit": 4.06, "magnetisation_T": 0.12, "site_moments_μB": {"Tl1": -0.14, "Tl2": -0.15, "Mn1": 4.5, "Mn2": 4.51, "I12": -0.03, "I1": -0.05, "I8": -0.05, "I9": -0.07, "I5": -0.06, "I4": -0.06, "I11": -0.06, "I10": -0.08, "I2": -0.06, "I3": -0.07, "I7": -0.04, "I6": -0.06}, "with_spin_orbit": {"sizes_of_spin_moments_μB": {"Mn": 4.5}, "net_spin_moment_μB_per_formula_unit": 4.16}, "without_it_on_the_same_k_points": {"sizes_of_spin_moments_μB": {"Mn": 4.5}, "net_spin_moment_μB_per_formula_unit": 4.07}}, "ground_state": {"method": "r²SCAN+U+rVV10", "program": "dft", "energy_above_hull_meV_per_atom": 70}, "notes_on_the_results": {"notes": ["By their coarse meshes of k-points, the list's energies can be several meV off.", "The runs in the list of orders had another structure, spin state or filling of the orbitals than the ground state, so their energies don't measure the coupling of its spins.", "The polarisation is averaged over about 0.1 eV, and is negative since it favours the minority spin.", "The crystal's relaxation began in space group R3 with 10 atoms in the primitive cell, and didn't keep that symmetry.", "This is the lowest state found from ten collinear starts. The list's distances and energies, per Mn, are from rougher runs with fewer k-points, on one structure from earlier in the search, far from the final one. With the two compared states relaxed and with the full k-points, the best other state (spins opposed in 1/3 of the pairs at 8.23 Å and 1/6 at 8.30 Å) lies 31 meV per Mn higher. The list leaves out further states, from +40 up.", "Parallel spins gain 65 meV per Mn by a distortion that changes the crystal's symmetry, to which an opposed order led, and the comparison allows for that.", "The electrons with a U may settle in several states, and this is the lowest that a search found in this cell.", "The ground state's Fermi level lies about 0.6 eV below a gap of about 2.4 eV, with 2 holes between them for every 20 atoms. The minority spin has a gap of 3.01 eV, with the Fermi level within 0.05 eV of its lower edge.", "The crystal comes out as a metal with its U, which suits insulators: a U favours moments, and an order of charges or orbitals that would open a gap can be missed.", "Spin–orbit coupling takes the ground state's density of states at the Fermi level from 0.17 to 0.21 per eV per atom."]}}